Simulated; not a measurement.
{"formula": "Ta6VFe", "space_group": "I4/mmm", "property": "relaxed structure and formation energy", "method": {"name": "r²SCAN", "program": "dft", "known_error": "On magnetic metals in our tests, it missed measured formation enthalpies by 0.08 eV per atom and volumes by 2% on average. Its competing phases and elements may have used any of our builds. Put on one zero, their energies agreed within 0.13 meV per atom in nine of ten, but about one magnetic run in fifty ended in another state."}, "notes": ["A learned potential took the relaxation's first steps, and DFT finished it. No distortion of lower symmetry was looked for, except any that an order of spins or orbitals brings, so the crystal may be unstable against one.", "The values with spin–orbit coupling rest on a further run, with no atom moved and the spins started along c. All the others leave it out.", "The hull is built from a list of measured and predicted phases of these elements, in the same method. Most of those were relaxed by a learned potential and then loosely by DFT, which in a few left the potential's cell as it was.", "In our tests the cohesive energies of 22 transition metals missed by 0.4 eV per atom on average, and a compound carries its elements' errors in proportion.", "The states at the Fermi level are averaged over about 0.1 eV.", "A label such as Ta1 counts that element's sites, in the structure's order.", "The formation energy is relative to bcc Ta, bcc V and ferromagnetic bcc Fe.", "Our list of phases has no other structure of this formula, so none was compared.", "r²SCAN puts the magnetic metals Cr, Fe and Co too low in energy beside many of their compounds, so one that has been made can seem unstable, most of all where that element is among its competing phases. In our tests, the formation energies of CoSb, Co₂P, Zr₂Co, HfCo₂, FeGe, FeSi and Cr₃Si lay about 0.1 to 0.2 eV per atom above measured ones, but those of Pt's alloys with Cr or Fe (CrPt₃, FePt, FePt₃ and Fe₃Pt) lay about as far below.", "r²SCAN can give a metal moments that are too large, or that the real one lacks, and can choose the wrong order."], "structure": {"cell": {"a": 4.529, "c": 12.94}, "sites": [["Ta", "4e", 0, 0, 0.2473], ["Ta", "8g", 0, 0.5, 0.1173], ["V", "2a", 0, 0, 0], ["Fe", "2b", 0, 0, 0.5]], "relaxed_in": "r²SCAN", "before_relaxation": {"source": "a calculated one from the Alexandria database", "space_group": "I4/mmm", "cell": {"a": 4.523, "c": 13.021}, "sites": [["Ta", "4e", 0, 0, 0.247], ["Ta", "8g", 0, 0.5, 0.1174], ["V", "2a", 0, 0, 0], ["Fe", "2b", 0, 0, 0.5]]}}, "values": {"formation_energy_eV_per_atom": 0.014, "energy_above_hull_meV_per_atom": 74, "cohesive_energy_eV_per_atom": 7.12, "band_gap_eV": 0.0, "states_at_fermi_level_per_eV_per_atom": 0.83, "unenhanced_sommerfeld_coefficient_mJ_per_K2_per_mol_of_atoms": 1.97, "density_g_per_cm3": 14.92, "volume_Å3_per_atom": 16.59, "magnetic_order": "ferrimagnetic", "kind_of_order_is_decided_in_this_method": true, "net_moment_μB_per_formula_unit": 1.26, "formation_energy_with_spin_orbit_eV_per_atom": 0.008, "band_gap_with_spin_orbit_eV": 0.0, "states_at_fermi_level_with_spin_orbit_per_eV_per_atom": 0.85, "dimensions_of_bonding": 3, "is_polar": false, "nearest_neighbours_Å": {"Ta–Fe": 2.73, "Ta–V": 2.73, "Ta–Ta": 2.82}, "neighbours": {"Ta1": "12 Ta (4 at 2.82, 4 at 2.86 and 4 at 3.20 Å), 1 V at 3.20 Å and 1 Fe at 3.27 Å", "Ta2": "2 V at 2.73 Å, 2 Fe at 2.73 Å and 10 Ta at 2.82 to 3.43 Å", "V": "10 Ta (8 at 2.73 and 2 at 3.20 Å) and 4 Fe at 3.20 Å", "Fe": "10 Ta (8 at 2.73 and 2 at 3.27 Å) and 4 V at 3.20 Å"}, "lowest_mixture_of_other_formulas": [{"formula": "Ta", "space_group": "P-42_1m", "share_of_atoms": 0.625, "formation_energy_eV_per_atom": -0.01, "lies_below_the_elements_reference": true, "structure_is_from": "the Materials Project"}, {"formula": "Ta2VFe3", "space_group": "P6_3/mmc", "share_of_atoms": 0.188, "formation_energy_eV_per_atom": -0.139, "structure_is_by_analogy": true}, {"formula": "Ta2V3Fe", "space_group": "R-3m", "share_of_atoms": 0.188, "formation_energy_eV_per_atom": -0.148, "structure_is_by_analogy": true}], "energy_above_that_mixture_meV_per_atom": 74}, "run_times": {"relaxation_and_ground_state": ["The learned potential PET-OMat, first guess at the structure, which DFT may not use (8 atoms): 10 s on 4 vCPUs (AMD EPYC).", "r²SCAN single point, 15 runs: from 10 s (8 atoms, 243 k-points, light settings) to 66 s (8 atoms, 800 k-points, spin-polarised) on 4 vCPUs (Intel Xeon), summing to 7.5 min.", "r²SCAN single point, 13 runs (spin-polarised): from 8 s (16 atoms, 128 k-points, light settings) to 80 s (32 atoms, 108 k-points, light settings) on 16 vCPUs, summing to 6.5 min.", "r²SCAN relaxation, 6 runs (spin-polarised): from 7 s (8 atoms, 288 k-points, 6 steps) to 2.2 min (32 atoms, 80 k-points, 6 steps) on 16 vCPUs, summing to 3.3 min.", "r²SCAN single point with band energies (16 atoms, 336 k-points, bands at 264 k-points, spin-polarised): 77 s on 16 vCPUs (AMD EPYC).", "r²SCAN single point with density of states (16 atoms, 80 k-points, 640-point k-mesh for the density of states, spin-polarised): 28 s on 16 vCPUs (AMD EPYC).", "r²SCAN+SOC single point with density of states (16 atoms, 80 k-points, 640-point k-mesh for the density of states): 2.6 min on 16 vCPUs (Intel Xeon).", "Together these used 4.3 vCPU-hours."]}}